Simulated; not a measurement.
{"formula": "BaNi2Al5", "space_group": "Immm", "property": "orbital make-up of the electronic states", "method": {"name": "r²SCAN, with Löwdin's projections of the states", "program": "our DFT code", "known_error": "In our tests on 61 crystals, our DFT code and VASP agreed within 0.05 eV on a centre and 1 point on a share nine times in ten, but another choice of orbitals often changes a share by 10 to 60% of itself, and typically moves a centre by 0.1 eV, or by 0.3 for an early metal's d and 0.7 for a metal's p."}, "notes": ["Our DFT code projects the states on free atoms' orbitals, made orthogonal by Löwdin's method, and our own script averages over energy, so counts and shares are approximate.", "A shell's centre is the mean energy of the middle 80% of its filled states, over all its element's atoms, and its marks are the means around their 10% and 90% points. Its count includes its share of the bonds, so a formally empty shell has one too.", "Energies are from the Fermi level, and states are counted down to −12 eV, or −17 for Ba 5p and Al 3p. A shell may have gaps between its marks, so its centre is a mean and needn't be a level. Weight in a distant band can pull a mark far out, and the centre too.", "Densities of states are of both spins, and are converged to about 5%, except beside narrow peaks and in dips. Those at the Fermi level are averaged over about 0.1 eV, so beside a steep edge they take in its tail.", "The rest of the states lies in shells that aren't named, such as most elements' outer s, or in no orbital, as between the atoms. Most metals' empty p shells aren't projected on, so their neighbours' counts and shares take in part of that weight.", "The empty d shell of Ba is projected on for the shares, and not for the counts.", "The d shell of Ba is wide enough to take in part of the neighbours' states, so its weight at the Fermi level can be too high.", "These states are calculated without spin–orbit coupling, which would split Ba 5p."], "values": {"filled_shells": {"Ba 5p": {"electrons_per_atom": 5.9, "centre_eV": -13.1, "lower_mark_eV": -13.3, "upper_mark_eV": -11.4}, "Ni 3d": {"electrons_per_atom": 8.9, "centre_eV": -2.27, "lower_mark_eV": -3.4, "upper_mark_eV": -1.2}, "Al 3p": {"electrons_per_atom": 2.3, "centre_eV": -3.11, "lower_mark_eV": -7.4, "upper_mark_eV": -0.6}}, "states_at_the_fermi_level_per_eV_per_atom": 0.31, "mean_states_per_eV_per_atom_in_ranges_from_the_fermi_level": {"−1.5 to 0 eV": 0.61, "−0.3 to 0 eV": 0.38, "0 to 0.3 eV": 0.29, "0 to 1.5 eV": 0.28}, "shares_at_the_fermi_level_percent": {"Al 3p": 50, "Ni 3d": 22, "Ba 5d": 13, "the rest": 15}, "states_at_the_fermi_level_per_eV_per_atom_of_its_element": {"Ba 5d": 0.31, "Ni 3d": 0.27, "Al 3p": 0.25}}, "structure": {"cell": {"a": 4.055, "b": 7.091, "c": 10.188}, "sites": [["Ba", "2a", 0, 0, 0], ["Ni", "4j", 0.5, 0, 0.2753], ["Al", "2d", 0.5, 0, 0.5], ["Al", "8l", 0, 0.1869, 0.3298]], "relaxed_in": "r²SCAN", "starting_structure": "a calculated one from the Alexandria database"}, "ground_state": {"method": "r²SCAN", "program": "our DFT code", "energy_above_hull_meV_per_atom": 30, "magnetic_order": "none"}, "notes_on_the_results": {"notes": ["Within 1.5 eV of the Fermi level the density of states, per eV and atom and averaged over about 0.1 eV, is highest (0.87) at −1.05 eV. Within 1.5 eV of the Fermi level it is lowest (0.22) at +1.10 eV."]}, "run_times": {"this_property": ["Our DFT code, r²SCAN single point with density of states, 2 runs (8 atoms, 10×10×10 k-mesh, 19×19×19 k-mesh for the density of states): 31 to 32 s each on 16 vCPUs (AMD EPYC).", "Of these, the runs added for the analysis of the shells (methods run: r²SCAN) used 8.5 vCPU-minutes.", "Of these, the runs added for the analysis of the Fermi level (methods run: r²SCAN) used 8.3 vCPU-minutes.", "A calculation may also rest on runs that weren't added for it."]}}